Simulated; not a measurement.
{"title": "HCl turning OH into H₂O, on bare rutile TiO₂(110) (after 1 HCl)", "sort": "an anion's removal by an acid", "process": "chemical etching, by neutral molecules or atoms in a vacuum, with no ions, light or solvent", "equation": "*Ti + *OH + HCl(g) → *Ti–Cl + H₂O(g)", "notation": "A star marks an atom that is bound to the rest of the solid, a dot a dangling bond, and (g) one molecule or atom in the gas. A cation is written with every halogen that touches it, shared ones included, and without its other anions, so that isn't its valence.", "surface": "bare rutile TiO₂(110). The surface had already been through *Ti + *O + HCl(g) → *Ti–Cl + *O–H. Each earlier step gave the lowest such product that a search found, whatever its barrier.", "molecules": ["HCl, hydrogen chloride"], "series": [{"series": "A molecule parts over two of the surface's atoms (the etchant: HCl; the proton's relay: none; the earlier steps: 1 × HCl on one anion; the atoms to which its halves are drawn: a cation and OH)", "what_changes": "the surface and its site", "here": "bare rutile TiO₂(110); Ti and OH"}, {"series": "A molecule parts over two of the surface's atoms (the etchant: HX; the proton's relay: none; the surface: bare rutile TiO₂(110); the earlier steps: 1 × HX on one O; the atoms to which its halves are drawn: Ti and OH)", "what_changes": "the halogen X", "here": "Cl"}], "method": {"slab": "The slab was cut from the bulk crystal, with 3 trilayers, of which the lowest is held. Its back has split water, which stands in for the crystal below. For this record DFT relaxed all but the 54 held atoms of the slab's 128 (Ti₃₆H₁₃O₇₈Cl), in a periodic cell of 10.97 by 10.97 Å at 72° (1.15 nm²) that is 25 Å high.", "dft": "Plane-wave PAW DFT in our DFT code, with a cutoff of 540 eV (around which the plane waves fade out), a 2×2 mesh of k-points shifted from Γ by 0.5 and 0.5 of a step, Gaussian smearing of 0.01 eV and a dipole correction. Each gas is one molecule in a box, at the same cutoff. Structures were converged on r²SCAN+rVV10's own forces, to 0.03 eV/Å unless a doubt says otherwise, by our optimiser, in which a learned potential only chooses the next point. Each energy is then a single point with a search for lower electronic states, magnetic ones included. The values in HSE06-D3(BJ), rev-vdW-DF2, RPBE and ωB97M-V are such single points on r²SCAN+rVV10's structures, and not those methods' own minima or saddles. RPBE has no dispersion term, so can put a state that dispersion binds, as it does a large adsorbed molecule, far too high. VASP 6.6.1 repeated r²SCAN+rVV10's single points, with its own PAW datasets and a cutoff of 600 eV.", "search": "Paths were searched with the potential PET-MAD (PET-MAD-S 1.6, learned from r²SCAN without spin), with D3(BJ) added. From 3 choices of reacting atoms it relaxed 80 poses with the bonds half made, tried to climb from 5 of them to saddles, and drove the bonds from 10 other starts, and found 10 paths, repeats included. The choices were of these sorts: over two bonded atoms; over two atoms that aren't bonded. One of the lowest paths was then tried in DFT. A lower path, or another reaction altogether, may exist. Any barrier between the gas and the path's start wasn't searched for in DFT. Beside those counts, a second search from 24 new starts, with another learned potential, offered DFT one further path.", "zero_point_terms": "They are harmonic, from the vibrations of 19 atoms at and around the reacting bonds, with all the others held."}, "known_errors": ["This sort of step hasn't been checked against measurements. Where 17 saddles from the same search were set against experiments, mostly for small molecules on silicon and metals, r²SCAN+rVV10's energy from the gas was off by 0.38 eV on average (70% of their mean size), and too low in 16.", "In a random 44 steps with a whole barrier, a harder search from another seed moved that by a mean 0.04 eV (3%), and lowered no highest saddle by over 0.05 eV, but in two it found only a barrier 0.3 or 0.5 eV (5 or 48%) higher. Of eight with a partial or stray path, it lowered one by 1.05 eV (75% of those barriers' mean). Of 11 with no barrier, it gave a saddle in one. ", "Energies are electronic ones, extrapolated to no smearing, with no zero-point, thermal or entropy terms and no spin–orbit coupling. They hold for this slab and coverage, and the slab's size wasn't varied for this case.", "A surface that earlier steps prepared may not be in its lowest form. "], "doubts": ["Some of these results are doubtful; see the notes after them."], "reacting_bonds": {"mechanism_searched": "The molecule's Cl goes to Ti. Its H goes to OH, which leaves as H₂O.", "site_and_mechanism": "over two atoms that aren't bonded", "bonds_to_form": ["Ti97–Cl129", "O121–H130"], "bonds_to_break": ["Cl129–H130"], "bonds_free_to_break_or_stay": ["O121–Ti103", "O121–Ti108"]}, "outcome": "No barrier was found along this path. DFT followed it downhill to the reacted state. It starts 0.18 eV below the reactants apart, with the gas's nearest atom 2.6 Å from one of the surface's. The step's largest rise is from the path's end to the products apart.", "values": [{"quantity": "barrier from the path's start to its end", "definition": "No saddle was found, in r²SCAN+rVV10. The other methods didn't test that.", "eV": {"r²SCAN+rVV10": 0.0}}, {"quantity": "largest rise", "definition": "Each method's own largest rise from one state to a later one, between the reactants and the products, among the states that it calculated. In r²SCAN+rVV10 it's from the path's end to the products apart. In r²SCAN+rVV10 its surface after the step lies 0.62 eV above the lowest product found, so a better way to the gas may need up to that much less.", "eV": {"r²SCAN+rVV10": 1.94, "HSE06-D3(BJ)": 1.86, "rev-vdW-DF2": 1.65, "RPBE": 0.83, "ωB97M-V": 1.95, "r²SCAN+rVV10 in VASP": 1.95}, "agreement": "The slab's 4 methods with dispersion span 0.30 eV, or 15% of r²SCAN+rVV10's value.", "zero_point_term_to_add_eV": {"r²SCAN+rVV10": -0.11}}, {"quantity": "reaction energy", "definition": "The energy of the products apart less that of the reactants apart. It's negative where the step releases energy. The surface after was relaxed from this path's end, and may not be in its lowest form.", "eV": {"r²SCAN+rVV10": 0.81, "HSE06-D3(BJ)": 0.69, "rev-vdW-DF2": 0.63, "RPBE": 0.36, "ωB97M-V": 0.89, "r²SCAN+rVV10 in VASP": 0.82}, "agreement": "The slab's 4 methods with dispersion agree on the sign, and span 0.26 eV, or 32% of r²SCAN+rVV10's value. RPBE, without dispersion, has the same sign as r²SCAN+rVV10.", "zero_point_term_to_add_eV": {"r²SCAN+rVV10": 0.07}}, {"quantity": "reaction energy to the lowest product found", "definition": "The same equation's energy, to the lowest product found, which a learned potential proposed, and DFT relaxed. No path to that product was calculated. This case's series take this value. Its route or site: over two bonded atoms. In it Ti103 is bonded to O122, O92, O115, O109, O91 and Cl129; Ti108 is bonded to O126, O96, O114, O120, O91 and Cl129; Cl129 is bonded to Ti103 and Ti108. The lowest product also has Ti102–Cl127 formed, and Ti100–Cl127 parted, which its energy includes.", "eV": {"r²SCAN+rVV10": 0.19, "HSE06-D3(BJ)": 0.07, "rev-vdW-DF2": 0.16, "RPBE": 0.14, "ωB97M-V": 0.2, "r²SCAN+rVV10 in VASP": 0.2}, "agreement": "The slab's 4 methods with dispersion agree on the sign, and span 0.13 eV, or 68% of r²SCAN+rVV10's value. RPBE, without dispersion, has the same sign as r²SCAN+rVV10."}, {"quantity": "reaction energy before anything leaves", "definition": "The energy of the path's end less that of the reactants apart.", "eV": {"r²SCAN+rVV10": -1.13, "HSE06-D3(BJ)": -1.16, "rev-vdW-DF2": -1.02, "RPBE": -0.48, "ωB97M-V": -1.06, "r²SCAN+rVV10 in VASP": -1.13}, "agreement": "The slab's 4 methods with dispersion agree on the sign, and span 0.14 eV, or 12% of r²SCAN+rVV10's value. RPBE, without dispersion, has the same sign as r²SCAN+rVV10.", "zero_point_term_to_add_eV": {"r²SCAN+rVV10": 0.17}}, {"quantity": "desorption energy of what leaves", "definition": "The energy of the products apart less that of the path's end. It includes the surface's relaxation afterwards, and no barrier to it was searched for. In r²SCAN+rVV10 its surface after the step lies 0.62 eV above the lowest product found, so a better way to the gas may need up to that much less.", "eV": {"r²SCAN+rVV10": 1.94, "HSE06-D3(BJ)": 1.86, "rev-vdW-DF2": 1.65, "RPBE": 0.83, "ωB97M-V": 1.95, "r²SCAN+rVV10 in VASP": 1.95}, "agreement": "The slab's 4 methods with dispersion agree on the sign, and span 0.30 eV, or 15% of r²SCAN+rVV10's value. RPBE, without dispersion, has the same sign as r²SCAN+rVV10.", "zero_point_term_to_add_eV": {"r²SCAN+rVV10": -0.11}}], "states": {"about": "All of these are r²SCAN+rVV10's, unless a key names another method. An atom's number is its place in the cell, and a bonded neighbour is any atom within about 1.3 times the sum of the covalent radii, which at a saddle can be a mere contact. Energies count from the surface before the step, with any arriving gas far away. Stiff vibrations are the harmonic ones above 1300 cm⁻¹, of the atoms around the reacting bonds alone. A slab's gap and edges are those of the whole thin slab at its k-points, surface states and underside included, so they aren't the material's own. Those points omit Γ, so they can overstate even the slab's gap, and serve only to compare states. Where a molecule has no bound empty level, its LUMO is a state of its box. The dipole is the whole cell's, and is positive where its positive end is on top.", "in_order": [{"state": "the surface before the step", "is": "a minimum", "lengths_Å": {"O121–Ti103": 2.01, "O121–Ti108": 2.0}, "stiff_vibrations_per_cm": [3645], "bonded_neighbours_Å": {"Ti97": "O85 1.79, O109 1.93, O114 1.94, O118 1.94, O117 1.95", "Ti103": "O122 1.78, O92 1.93, O109 2.00, O115 2.00, O121 2.01, O91 2.10", "Ti108": "O126 1.78, O96 1.93, O120 2.00, O114 2.00, O121 2.00, O91 2.10", "O121": "H128 0.97, Ti108 2.00, Ti103 2.01"}, "bader_charges_e": {"Ti97": 2.33, "Ti103": 2.36, "Ti108": 2.36, "O121": -1.23}, "gap_eV": {"r²SCAN+rVV10": 2.42, "HSE06-D3(BJ)": 3.57}, "band_edges_from_the_vacuum_eV": {"r²SCAN+rVV10": {"highest_filled": -7.71, "lowest_empty": -5.29}, "HSE06-D3(BJ)": {"highest_filled": -8.45, "lowest_empty": -4.88}}, "dipole_e_Å": -0.59}, {"state": "the arriving gas", "is": "a molecule of HCl", "lengths_Å": {"Cl129–H130": 1.28}, "stiff_vibrations_per_cm": [2974], "bonded_neighbours_Å": {"Cl129": "H130 1.28", "H130": "Cl129 1.28"}, "bader_charges_e": {"Cl129": -0.29, "H130": 0.29}, "homo_lumo_gap_eV": {"r²SCAN+rVV10": 7.77, "HSE06-D3(BJ)": 8.29}}, {"state": "the path's start", "is": "no minimum, but the point from which DFT's free relaxation began, as the potential's search placed it", "energy_eV": -0.18, "lengths_Å": {"Ti97–Cl129": 4.38, "O121–H130": 2.64, "Cl129–H130": 1.28, "O121–Ti103": 2.02, "O121–Ti108": 2.02}}, {"state": "the path's end", "is": "a minimum", "energy_eV": -1.13, "lengths_Å": {"Ti97–Cl129": 2.32, "O121–H130": 0.99, "Cl129–H130": 2.17, "O121–Ti103": 2.29, "O121–Ti108": 2.29}, "stiff_vibrations_per_cm": [1586, 3279, 3342], "bonded_neighbours_Å": {"Ti97": "O118 1.93, O117 1.93, O109 1.96, O114 1.96, O85 2.12, Cl129 2.32", "Ti103": "O122 1.80, O92 1.82, O109 1.98, O115 1.98, O91 2.05, O121 2.29", "Ti108": "O126 1.80, O96 1.82, O114 1.98, O120 1.98, O91 2.05, O121 2.29", "O121": "H128 0.99, H130 0.99, Ti103 2.29, Ti108 2.29", "Cl129": "Ti97 2.32", "H130": "O121 0.99"}, "bader_charges_e": {"Ti97": 2.33, "Ti103": 2.33, "Ti108": 2.33, "O121": -1.27, "Cl129": -0.6, "H130": 0.64}, "gap_eV": {"r²SCAN+rVV10": 2.38, "HSE06-D3(BJ)": 3.54}, "dipole_e_Å": -0.71}, {"state": "the surface after the step", "is": "a minimum", "lengths_Å": {"Ti97–Cl129": 2.22}, "bonded_neighbours_Å": {"Ti97": "O118 1.95, O109 1.95, O117 1.96, O114 1.96, O85 2.27, Cl129 2.22", "Ti103": "O92 1.77, O122 1.80, O115 1.98, O109 1.98, O91 2.01", "Ti108": "O96 1.77, O126 1.80, O114 1.98, O120 1.98, O91 2.01", "Cl129": "Ti97 2.22"}, "bader_charges_e": {"Ti97": 2.31, "Ti103": 2.28, "Ti108": 2.28, "Cl129": -0.53}, "gap_eV": {"r²SCAN+rVV10": 2.36, "HSE06-D3(BJ)": 3.51}, "band_edges_from_the_vacuum_eV": {"r²SCAN+rVV10": {"highest_filled": -8.14, "lowest_empty": -5.78}, "HSE06-D3(BJ)": {"highest_filled": -8.89, "lowest_empty": -5.38}}, "dipole_e_Å": -0.88, "other_bonds_since_the_reactants": "O85–Ti97 parted"}, {"state": "the leaving gas", "is": "a molecule of H₂O", "lengths_Å": {"O121–H130": 0.96}, "stiff_vibrations_per_cm": [1641, 3811, 3912], "bonded_neighbours_Å": {"O121": "H130 0.96, H128 0.96", "H130": "O121 0.96"}, "bader_charges_e": {"O121": -1.13, "H130": 0.57}, "homo_lumo_gap_eV": {"r²SCAN+rVV10": 7.22, "HSE06-D3(BJ)": 7.97}}]}, "structures": {"about": "Positions in Å of the reacting groups and the atoms that hold them, with the vacuum along +z. The minima and saddles are r²SCAN+rVV10's. The slab is periodic in its plane, so two bonded atoms may be printed a cell apart.", "the path's start": "O85 3.32 10.46 12.85; O91 1.45 13.02 13.52; O92 3.80 14.78 13.52; O96 -0.95 11.31 13.52; Ti97 3.32 10.46 14.65; Ti103 2.70 13.99 14.89; Ti108 0.14 12.12 14.89; O109 3.78 12.31 14.97; O114 1.41 10.58 14.97; O115 1.45 15.56 14.87; O117 2.86 8.60 14.96; O118 5.23 10.34 14.96; O120 -0.98 13.78 14.87; O121 1.38 13.11 16.14; O122 3.78 14.82 16.05; O126 -0.97 11.34 16.05; H128 0.93 13.73 16.75; Cl129 2.74 10.99 18.96; H130 2.09 11.93 18.38", "the path's end": "O85 3.33 10.45 12.86; O91 1.41 13.06 13.55; O92 3.84 14.84 13.49; O96 -1.01 11.29 13.49; Ti97 3.32 10.46 14.98; Ti103 2.77 14.05 14.73; Ti108 0.06 12.07 14.73; O109 3.78 12.36 14.84; O114 1.37 10.59 14.85; O115 1.46 15.53 14.85; O117 2.84 8.59 14.93; O118 5.25 10.35 14.93; O120 -0.95 13.77 14.84; O121 1.42 13.06 16.28; O122 3.78 14.80 16.02; O126 -0.95 11.33 16.01; H128 0.94 13.71 16.86; Cl129 3.15 10.69 17.27; H130 1.90 12.40 16.84"}, "notes_on_the_results": {"doubts": ["Binding on this face swings with the number of layers. On the bare slab, split water is bound about 0.1 eV (8%) more strongly than the mean for six and seven layers, and NH₃ within 2% of it. The slab's highest filled level lies in its lower half, about 0.3 eV inside the upper half's gap."]}, "run_times": ["search for the lowest product with the learned potential PET-MAD and D3(BJ) (128 atoms): 274 s on 16 vCPUs (AMD EPYC).", "r²SCAN+rVV10 relaxation in our DFT code, with the learned potential PET-MAD choosing the steps, 6 runs (126 to 130 atoms): 69 to 538 s each on 16 vCPUs (AMD EPYC, AMD EPYC 9755, Intel Xeon).", "r²SCAN+rVV10 single point in our DFT code, with a search for lower electronic states, 8 runs (126 to 130 atoms): 163 to 876 s each on 16 vCPUs (AMD EPYC, Intel Xeon, Intel Xeon 6975P-C).", "r²SCAN+rVV10 relaxation of a molecule in our DFT code, with the learned potential PET-MAD choosing the steps, 2 runs (2 to 3 atoms): 11 to 18 s each on 8 vCPUs (AMD EPYC, Intel Xeon).", "r²SCAN+rVV10 single point of a molecule in our DFT code, with a search for lower electronic states, 2 runs (2 to 3 atoms): 15 to 49 s each on 8 vCPUs (AMD EPYC, Intel Xeon).", "relaxations with the learned potential PET-MAD and D3(BJ) (128 atoms): 397 s on 8 vCPUs (AMD EPYC).", "search for the step's paths with the learned potential PET-MAD and D3(BJ) (130 atoms): 1,436 s on 16 vCPUs (AMD EPYC).", "starts for a second search with the learned potential PET-MAD and D3(BJ) (130 atoms): 452 s on 8 vCPUs (AMD EPYC).", "searches for saddles and their ends with a learned potential, and not DFT (130 atoms): 20 s on one shared H100.", "single points on a second search's paths with the learned potential PET-MAD and D3(BJ) (130 atoms): 102 s on 4 vCPUs (AMD EPYC).", "r²SCAN+rVV10 search for saddles and their ends in our DFT code, with the learned potential PET-MAD choosing the steps (130 atoms): 493 s on 16 vCPUs (AMD EPYC).", "rev-vdW-DF2 single point in our DFT code, with a search for lower electronic states, 2 runs (127 to 128 atoms): 123 to 195 s each on 16 vCPUs (AMD EPYC, AMD EPYC 9755).", "RPBE single point in our DFT code, with a search for lower electronic states, 2 runs (127 to 128 atoms): 113 to 177 s each on 16 vCPUs (AMD EPYC 9755, Intel Xeon).", "HSE06-D3(BJ) single point in our DFT code, with a search for lower electronic states (127 atoms): 31 s on one H100.", "ωB97M-V single point in our DFT code, with a search for lower electronic states (127 atoms): 73 s on one H100.", "rev-vdW-DF2 single point of a molecule in our DFT code, with a search for lower electronic states, 2 runs (2 to 3 atoms): 12 to 14 s each on 8 vCPUs (AMD EPYC, Intel Xeon).", "RPBE single point of a molecule in our DFT code, with a search for lower electronic states, 2 runs (2 to 3 atoms): 6 to 8 s each on 8 vCPUs (AMD EPYC, Intel Xeon).", "HSE06-D3(BJ) single point of a molecule in our DFT code, with a search for lower electronic states, 2 runs (2 to 3 atoms): 13 to 14 s each on 8 vCPUs (AMD EPYC, Intel Xeon).", "ωB97M-V single point of a molecule in our DFT code, with a search for lower electronic states, 2 runs (2 to 3 atoms): 33 to 50 s each on 8 vCPUs (AMD EPYC, Intel Xeon).", "HSE06-D3(BJ) single point in our DFT code, with a search for lower electronic states (128 atoms): 977 s on 16 vCPUs (AMD EPYC).", "ωB97M-V single point in our DFT code, with a search for lower electronic states (128 atoms): 3,780 s on 16 vCPUs (AMD EPYC).", "rev-vdW-DF2 single points on 2 structures in our DFT code, with a search for lower electronic states (130 atoms): 226 s on 16 vCPUs (AMD EPYC).", "RPBE single points on 2 structures in our DFT code, with a search for lower electronic states (130 atoms): 215 s on 16 vCPUs (Intel Xeon).", "HSE06-D3(BJ) single points on 2 structures in our DFT code, with a search for lower electronic states (130 atoms): 2,812 s on 16 vCPUs (Intel Xeon).", "ωB97M-V single points on 2 structures in our DFT code, with a search for lower electronic states (130 atoms): 10,562 s on 16 vCPUs (Intel Xeon).", "r²SCAN+rVV10 force constants by finite differences in our DFT code, 3 runs (127 to 130 atoms): 1,537 to 2,275 s each on 16 vCPUs (AMD EPYC).", "r²SCAN+rVV10 force constants by finite differences in our DFT code, 2 runs (2 to 3 atoms): 27 to 120 s each on 8 vCPUs (AMD EPYC, Intel Xeon)."]}